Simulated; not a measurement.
{"formula": "Ag3(SeO4)F", "space_group": "P-43m", "property": "infrared spectrum", "method": {"name": "r²SCAN, from the harmonic vibrations at Γ and the Born charges", "program": "dft", "known_error": "In our tests of r²SCAN on 200 measured infrared and Raman lines of 41 crystals, half of the frequencies were within 1.6% and nine in ten within 7%, soft ones worst, but no intensity was compared with a measurement."}, "notes": ["By symmetry, the optical modes are A1 + E, seen in Raman spectra alone; 5T2, seen in both Raman and infrared spectra; and 2T1, seen in neither.", "Only a few kinds of bond are examined in naming a mode's motion, so it may also stretch others.", "The lines are at their harmonic, transverse frequencies. Stability away from Γ wasn't calculated. Intensities are areas, averaged over directions and for a mole of the formula as it's written. A relative one has the largest as 100, and is null where symmetry forbids the line. Only the main shares of the kinetic energy are given.", "The remaining notes are on the crystal's structure and ground state.", "r²SCAN puts Cu's and Ag's filled d levels too high, so such a compound's gap is typically 0.8 to 1.5 eV too narrow, and can close."], "values": {"infrared_active_lines": 5, "strongest_line_cm-1": 813, "its_intensity_km_per_mol": 1791, "total_intensity_km_per_mol": 2977, "highest_polar_longitudinal_frequency_cm-1": 849, "lines": [{"frequency_cm-1": 31, "symmetry": "T1", "relative_intensity": null, "raman_active": false, "kinetic_energy": "Ag 87%"}, {"frequency_cm-1": 63, "symmetry": "T2", "relative_intensity": 0, "raman_active": true, "kinetic_energy": "Ag 91%"}, {"frequency_cm-1": 127, "symmetry": "T2", "relative_intensity": 25, "raman_active": true, "kinetic_energy": "Ag 38%, Se 31%, O 26%", "motion": "shifts SeO₄ groups"}, {"frequency_cm-1": 188, "symmetry": "T2", "relative_intensity": 13, "raman_active": true, "kinetic_energy": "F 88%"}, {"frequency_cm-1": 190, "symmetry": "T1", "relative_intensity": null, "raman_active": false, "kinetic_energy": "O 87%", "motion": "turns SeO₄ groups"}, {"frequency_cm-1": 354, "symmetry": "E", "relative_intensity": null, "raman_active": true, "kinetic_energy": "O 100%", "motion": "bends SeO₄ groups"}, {"frequency_cm-1": 378, "symmetry": "T2", "relative_intensity": 28, "raman_active": true, "kinetic_energy": "O 77%, Se 23%", "motion": "bends SeO₄ groups"}, {"frequency_cm-1": 791, "symmetry": "A1", "relative_intensity": null, "raman_active": true, "kinetic_energy": "O 100%", "motion": "stretches Se–O symmetrically"}, {"frequency_cm-1": 813, "symmetry": "T2", "relative_intensity": 100, "raman_active": true, "kinetic_energy": "O 79%, Se 21%", "motion": "stretches Se–O antisymmetrically"}]}, "structure": {"cell": {"a": 5.101}, "sites": [["Ag", "3c", 0, 0.5, 0.5], ["Se", "1a", 0, 0, 0], ["O", "4e", 0.1874, 0.1874, 0.1874], ["F", "1b", 0.5, 0.5, 0.5]], "relaxed_in": "r²SCAN", "starting_structure": "a calculated one, made by putting other elements into a structure from the Materials Project or the Crystallography Open Database and relaxing it with the learned potential PET-OMat"}, "ground_state": {"method": "r²SCAN", "program": "dft", "energy_above_hull_meV_per_atom": 18, "magnetic_order": "none"}, "notes_on_the_results": {"notes": ["The Born charges, as means over directions and each element's atoms, are 1.40 for Ag, 3.49 for Se, −1.56 for O and −1.46 for F. A line's dipole needn't follow from the mean Born charges, since their principal values run from −2.40 to −1.14 for O. A flat surface's strongest phonon polariton, at which the permittivity is −1, lies at 842 cm⁻¹."]}, "run_times": {"this_property": ["r²SCAN DFPT Γ-point phonons, permittivity and Born charges with their ground state (9 atoms, 108 k-points, further k-points of its own for the field's response): 62 s on 4 vCPUs (Intel Xeon)."]}}